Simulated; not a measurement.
{"material": "amorphous Ga₀.₅Si₀.₅O₁.₅N₀.₁₇ on 4H-SiC", "family": "amorphous insulators on GaN and silicon carbide", "design": {"channel": "4H-SiC", "host": "Si", "guest": "Ga", "share": 0.5, "nitrogen": 0.1}, "what": "one periodic stack of amorphous Ga₀.₅Si₀.₅O₁.₅N₀.₁₇ and 4H-SiC(0001), with two interfaces", "formula": "Ga21C120H24N7O75Si141", "method": "Quenched from the melt with the learned potential PET-MAD, and partly relaxed in r²SCAN with the channel's inner planes held. The barriers use this stack's line-up, HSE06 edges for the channel, and dielectric-dependent PBE0 edges for the vibrating glass. The channel is two mirrored halves, whose backs are capped with hydrogen and face each other across a gap.", "check_against_measurements": {"summary": "Barriers for holes were compared with 18 photoemission values from three groups, mostly of simple oxides on GaN. A change of insulator within one group's values was 0.63 eV off, against 1.03 eV for predicting no change, but among the metal oxides alone it was hardly better than predicting no change. Barriers for electrons failed the same check (1.6 eV off, no better than no change), and oxynitrides, the interface's own dipole and the other properties are unchecked.", "properties": {"barrier for holes": {"bar": "missed, with an error in a change of 0.63 eV, where 0.5 was allowed and predicting no change gives 1.03", "least_change_taken_as_resolved": "0.65 eV"}}, "failed": {"barrier for electrons": "an error in a change of 1.63 eV, against a bar of 0.50 and 1.60 for predicting no change"}}, "known_limit": "Against 12 measured cases on GaN and SiC, ten of this method's conduction edges were within about 0.8 eV, as often high as low. MgO's was about 3 eV too low, and that of an oxide of Al and Ti 1.5 eV too high. So a change in the barrier for electrons between insulators was no better than predicting none.", "caveats": ["By our own rule, a cell is partly crystallised if its cations' strongest Bragg peak is over half a perfect crystal's. Glassy ones have 0.15 to 0.4 of it, and some lie between.", "The hybrid's gaps of these glasses can miss those of real films by about 2 eV either way. Silica's is 9.9 eV against a measured 8.9 (Afanas'ev and Stesmans, 2000), and MgO's barriers on GaN are 2.3 eV for holes and 0.1 for electrons, against a measured 1.2 and 2.8 (Supardan and colleagues, 2019)."], "against_photoemission": "This very pair wasn't compared. In the check's SiO₂ on 4H-SiC, the insulator's conduction edge over the channel's valence edge is 0.13 eV above one group's measured value, and the barrier for holes is 0.88 eV above one group's measured value. Nitrogen moves the valence edge, and this design may miss by another amount.", "quench_ps": 13.8, "partly_crystallised": false, "strongest_bragg_peak_of_the_cations": 0.188, "barriers_ev": {"electrons": 1.082, "holes": 2.138}, "r2scan_gap_at_one_k_point_ev": 1.987, "largest_force_left_ev_angstrom": 0.653, "structure_from_learned_potential": {"lattice_angstrom": [[9.228, 5.328, 0.0], [-9.228, 5.328, 0.0], [0.0, 0.0, 46.186]], "sites_fractional": [["Si", 0.9957, 0.4986, 0.5942], ["Si", 0.1635, 0.8349, 0.5869], ["Si", 0.991, 0.0007, 0.5944], ["Si", 0.1624, 0.3352, 0.5926], ["Si", 0.3342, 0.669, 0.5924], ["Si", 0.3307, 0.1702, 0.5954], ["Si", 0.4947, 0.5011, 0.5921], ["Si", 0.663, 0.8348, 0.5942], ["Si", 0.4993, 0.0035, 0.5945], ["Si", 0.6608, 0.3336, 0.5948], ["Si", 0.828, 0.6644, 0.594], ["Si", 0.8293, 0.1689, 0.5946], ["C", 0.1645, 0.6675, 0.5805], ["C", 0.3316, 0.0026, 0.5808], ["C", 0.1623, 0.1661, 0.5813], ["C", 0.3292, 0.5008, 0.5783], ["C", 0.4973, 0.8369, 0.5799], ["C", 0.4958, 0.3342, 0.58], ["C", 0.6634, 0.668, 0.58], ["C", 0.8288, 0.0012, 0.5797], ["C", 0.662, 0.1685, 0.5799], ["C", 0.8296, 0.4992, 0.5802], ["C", 0.9959, 0.8345, 0.5806], ["C", 0.9969, 0.3337, 0.5797], ["Si", 0.1662, 0.6661, 0.5384], ["Si", 0.3342, 0.0012, 0.5386], ["Si", 0.1659, 0.1669, 0.5395], ["Si", 0.3328, 0.5, 0.5382], ["Si", 0.5005, 0.8346, 0.539], ["Si", 0.4996, 0.3336, 0.5392], ["Si", 0.6659, 0.6667, 0.5391], ["Si", 0.8324, 0.0006, 0.5392], ["Si", 0.6663, 0.1672, 0.5393], ["Si", 0.8318, 0.4987, 0.5394], ["Si", 0.9986, 0.8335, 0.5385], ["Si", 0.9988, 0.3328, 0.5391], ["C", 0.1667, 0.5, 0.5253], ["C", 0.3333, 0.8333, 0.5253], ["C", 0.1667, 1.0, 0.5253], ["C", 0.3333, 0.3333, 0.5253], ["C", 0.5, 0.6667, 0.5253], ["C", 0.5, 0.1667, 0.5253], ["C", 0.6667, 0.5, 0.5253], ["C", 0.8333, 0.8333, 0.5253], ["C", 0.6667, 1.0, 0.5253], ["C", 0.8333, 0.3333, 0.5253], ["C", 0.0, 0.6667, 0.5253], ["C", 0.0, 0.1667, 0.5253], ["Si", 0.1667, 0.5, 0.4843], ["Si", 0.3333, 0.8333, 0.4843], ["Si", 0.1667, 1.0, 0.4843], ["Si", 0.3333, 0.3333, 0.4843], ["Si", 0.5, 0.6667, 0.4843], ["Si", 0.5, 0.1667, 0.4843], ["Si", 0.6667, 0.5, 0.4843], ["Si", 0.8333, 0.8333, 0.4843], ["Si", 0.6667, 1.0, 0.4843], ["Si", 0.8333, 0.3333, 0.4843], ["Si", 0.0, 0.6667, 0.4843], ["Si", 0.0, 0.1667, 0.4843], ["C", 0.1667, 0.6667, 0.4707], ["C", 0.3333, 0.0, 0.4707], ["C", 0.1667, 0.1667, 0.4707], ["C", 0.3333, 0.5, 0.4707], ["C", 0.5, 0.8333, 0.4707], ["C", 0.5, 0.3333, 0.4707], ["C", 0.6667, 0.6667, 0.4707], ["C", 0.8333, 0.0, 0.4707], ["C", 0.6667, 0.1667, 0.4707], ["C", 0.8333, 0.5, 0.4707], ["C", 0.0, 0.8333, 0.4707], ["C", 0.0, 0.3333, 0.4707], ["Si", 0.1667, 0.6667, 0.4298], ["Si", 0.3333, 0.0, 0.4298], ["Si", 0.1667, 0.1667, 0.4298], ["Si", 0.3333, 0.5, 0.4298], ["Si", 0.5, 0.8333, 0.4298], ["Si", 0.5, 0.3333, 0.4298], ["Si", 0.6667, 0.6667, 0.4298], ["Si", 0.8333, 0.0, 0.4298], ["Si", 0.6667, 0.1667, 0.4298], ["Si", 0.8333, 0.5, 0.4298], ["Si", 0.0, 0.8333, 0.4298], ["Si", 0.0, 0.3333, 0.4298], ["C", 1.0, 0.5, 0.4163], ["C", 0.1667, 0.8333, 0.4163], ["C", 0.0, 0.0, 0.4163], ["C", 0.1667, 0.3333, 0.4163], ["C", 0.3333, 0.6667, 0.4163], ["C", 0.3333, 0.1667, 0.4163], ["C", 0.5, 0.5, 0.4163], ["C", 0.6667, 0.8333, 0.4163], ["C", 0.5, 1.0, 0.4163], ["C", 0.6667, 0.3333, 0.4163], ["C", 0.8333, 0.6667, 0.4163], ["C", 0.8333, 0.1667, 0.4163], ["Si", 1.0, 0.5, 0.3753], ["Si", 0.1667, 0.8333, 0.3753], ["Si", 0.0, 0.0, 0.3753], ["Si", 0.1667, 0.3333, 0.3753], ["Si", 0.3333, 0.6667, 0.3753], ["Si", 0.3333, 0.1667, 0.3753], ["Si", 0.5, 0.5, 0.3753], ["Si", 0.6667, 0.8333, 0.3753], ["Si", 0.5, 1.0, 0.3753], ["Si", 0.6667, 0.3333, 0.3753], ["Si", 0.8333, 0.6667, 0.3753], ["Si", 0.8333, 0.1667, 0.3753], ["C", 0.1667, 0.6667, 0.3616], ["C", 0.3333, 0.0, 0.3616], ["C", 0.1667, 0.1667, 0.3616], ["C", 0.3333, 0.5, 0.3616], ["C", 0.5, 0.8333, 0.3616], ["C", 0.5, 0.3333, 0.3616], ["C", 0.6667, 0.6667, 0.3616], ["C", 0.8333, 0.0, 0.3616], ["C", 0.6667, 0.1667, 0.3616], ["C", 0.8333, 0.5, 0.3616], ["C", 0.0, 0.8333, 0.3616], ["C", 0.0, 0.3333, 0.3616], ["H", 0.1667, 0.6667, 0.3385], ["H", 0.3333, 0.0, 0.3385], ["H", 0.1667, 0.1667, 0.3385], ["H", 0.3333, 0.5, 0.3385], ["H", 0.5, 0.8333, 0.3385], ["H", 0.5, 0.3333, 0.3385], ["H", 0.6667, 0.6667, 0.3385], ["H", 0.8333, 0.0, 0.3385], ["H", 0.6667, 0.1667, 0.3385], ["H", 0.8333, 0.5, 0.3385], ["H", 0.0, 0.8333, 0.3385], ["H", 0.0, 0.3333, 0.3385], ["Si", 0.0107, 0.5079, 0.9991], ["Si", 0.1753, 0.8445, 0.0004], ["Si", 0.0111, 0.0106, 0.9995], ["Si", 0.168, 0.3358, 0.0026], ["Si", 0.3374, 0.6742, 0.0006], ["Si", 0.3431, 0.1702, 0.003], ["Si", 0.5049, 0.507, 0.9979], ["Si", 0.6713, 0.8387, 0.9994], ["Si", 0.5036, 0.0015, 0.9997], ["Si", 0.6717, 0.3396, 0.001], ["Si", 0.8402, 0.6717, 0.0], ["Si", 0.8344, 0.1723, 0.9991], ["C", 0.1709, 0.6741, 0.0136], ["C", 0.3405, 0.0034, 0.0156], ["C", 0.1745, 0.172, 0.0149], ["C", 0.3378, 0.505, 0.0127], ["C", 0.5048, 0.837, 0.0139], ["C", 0.5064, 0.3427, 0.0135], ["C", 0.6705, 0.6705, 0.0127], ["C", 0.8402, 0.0071, 0.0122], ["C", 0.6689, 0.1704, 0.0133], ["C", 0.841, 0.5044, 0.0133], ["C", 0.0056, 0.8409, 0.0128], ["C", 0.0009, 0.3375, 0.0137], ["Si", 0.1671, 0.668, 0.0545], ["Si", 0.3346, 0.9999, 0.0554], ["Si", 0.1674, 0.1669, 0.0552], ["Si", 0.335, 0.5012, 0.0543], ["Si", 0.5006, 0.8341, 0.0545], ["Si", 0.5013, 0.3356, 0.0546], ["Si", 0.6667, 0.667, 0.054], ["Si", 0.8345, 0.0013, 0.0539], ["Si", 0.6669, 0.1671, 0.0544], ["Si", 0.835, 0.5007, 0.0543], ["Si", 0.0008, 0.8349, 0.0542], ["Si", 0.9992, 0.3339, 0.0546], ["C", 0.1667, 0.5, 0.068], ["C", 0.3333, 0.8333, 0.068], ["C", 0.1667, 1.0, 0.068], ["C", 0.3333, 0.3333, 0.068], ["C", 0.5, 0.6667, 0.068], ["C", 0.5, 0.1667, 0.068], ["C", 0.6667, 0.5, 0.068], ["C", 0.8333, 0.8333, 0.068], ["C", 0.6667, 1.0, 0.068], ["C", 0.8333, 0.3333, 0.068], ["C", 0.0, 0.6667, 0.068], ["C", 0.0, 0.1667, 0.068], ["Si", 0.1667, 0.5, 0.109], ["Si", 0.3333, 0.8333, 0.109], ["Si", 0.1667, 1.0, 0.109], ["Si", 0.3333, 0.3333, 0.109], ["Si", 0.5, 0.6667, 0.109], ["Si", 0.5, 0.1667, 0.109], ["Si", 0.6667, 0.5, 0.109], ["Si", 0.8333, 0.8333, 0.109], ["Si", 0.6667, 1.0, 0.109], ["Si", 0.8333, 0.3333, 0.109], ["Si", 0.0, 0.6667, 0.109], ["Si", 0.0, 0.1667, 0.109], ["C", 0.1667, 0.6667, 0.1227], ["C", 0.3333, 0.0, 0.1227], ["C", 0.1667, 0.1667, 0.1227], ["C", 0.3333, 0.5, 0.1227], ["C", 0.5, 0.8333, 0.1227], ["C", 0.5, 0.3333, 0.1227], ["C", 0.6667, 0.6667, 0.1227], ["C", 0.8333, 0.0, 0.1227], ["C", 0.6667, 0.1667, 0.1227], ["C", 0.8333, 0.5, 0.1227], ["C", 0.0, 0.8333, 0.1227], ["C", 0.0, 0.3333, 0.1227], ["Si", 0.1667, 0.6667, 0.1636], ["Si", 0.3333, 0.0, 0.1636], ["Si", 0.1667, 0.1667, 0.1636], ["Si", 0.3333, 0.5, 0.1636], ["Si", 0.5, 0.8333, 0.1636], ["Si", 0.5, 0.3333, 0.1636], ["Si", 0.6667, 0.6667, 0.1636], ["Si", 0.8333, 0.0, 0.1636], ["Si", 0.6667, 0.1667, 0.1636], ["Si", 0.8333, 0.5, 0.1636], ["Si", 0.0, 0.8333, 0.1636], ["Si", 0.0, 0.3333, 0.1636], ["C", 1.0, 0.5, 0.1771], ["C", 0.1667, 0.8333, 0.1771], ["C", 0.0, 0.0, 0.1771], ["C", 0.1667, 0.3333, 0.1771], ["C", 0.3333, 0.6667, 0.1771], ["C", 0.3333, 0.1667, 0.1771], ["C", 0.5, 0.5, 0.1771], ["C", 0.6667, 0.8333, 0.1771], ["C", 0.5, 1.0, 0.1771], ["C", 0.6667, 0.3333, 0.1771], ["C", 0.8333, 0.6667, 0.1771], ["C", 0.8333, 0.1667, 0.1771], ["Si", 1.0, 0.5, 0.2181], ["Si", 0.1667, 0.8333, 0.2181], ["Si", 0.0, 0.0, 0.2181], ["Si", 0.1667, 0.3333, 0.2181], ["Si", 0.3333, 0.6667, 0.2181], ["Si", 0.3333, 0.1667, 0.2181], ["Si", 0.5, 0.5, 0.2181], ["Si", 0.6667, 0.8333, 0.2181], ["Si", 0.5, 1.0, 0.2181], ["Si", 0.6667, 0.3333, 0.2181], ["Si", 0.8333, 0.6667, 0.2181], ["Si", 0.8333, 0.1667, 0.2181], ["C", 0.1667, 0.6667, 0.2317], ["C", 0.3333, 0.0, 0.2317], ["C", 0.1667, 0.1667, 0.2317], ["C", 0.3333, 0.5, 0.2317], ["C", 0.5, 0.8333, 0.2317], ["C", 0.5, 0.3333, 0.2317], ["C", 0.6667, 0.6667, 0.2317], ["C", 0.8333, 0.0, 0.2317], ["C", 0.6667, 0.1667, 0.2317], ["C", 0.8333, 0.5, 0.2317], ["C", 0.0, 0.8333, 0.2317], ["C", 0.0, 0.3333, 0.2317], ["H", 0.1667, 0.6667, 0.2549], ["H", 0.3333, 0.0, 0.2549], ["H", 0.1667, 0.1667, 0.2549], ["H", 0.3333, 0.5, 0.2549], ["H", 0.5, 0.8333, 0.2549], ["H", 0.5, 0.3333, 0.2549], ["H", 0.6667, 0.6667, 0.2549], ["H", 0.8333, 0.0, 0.2549], ["H", 0.6667, 0.1667, 0.2549], ["H", 0.8333, 0.5, 0.2549], ["H", 0.0, 0.8333, 0.2549], ["H", 0.0, 0.3333, 0.2549], ["Ga", 0.7325, 0.5272, 0.9411], ["Ga", 0.5221, 0.8445, 0.7168], ["O", 0.8238, 0.475, 0.6749], ["O", 0.8028, 0.6389, 0.7216], ["O", 0.7903, 0.4203, 0.9159], ["O", 0.906, 0.7088, 0.8183], ["O", 0.2209, 0.6134, 0.8636], ["O", 0.5138, 0.3526, 0.9018], ["O", 0.5766, 0.2032, 0.862], ["O", 0.7761, 0.7907, 0.8668], ["Si", 0.5624, 0.7489, 0.7999], ["Si", 0.3492, 0.0145, 0.9517], ["O", 0.0437, 0.1209, 0.6789], ["O", 0.7344, 0.6411, 0.9112], ["O", 0.9433, 0.8519, 0.7678], ["O", 0.4655, 0.1939, 0.7527], ["O", 0.4939, 0.6196, 0.8942], ["O", 0.3268, 0.6727, 0.9653], ["N", 0.6552, 0.3363, 0.6327], ["Si", 0.8302, 0.9545, 0.8497], ["O", 0.2423, 0.1917, 0.8805], ["Ga", 0.2948, 0.4561, 0.7914], ["O", 0.0114, 0.4296, 0.8277], ["O", 0.6217, 0.1508, 0.8095], ["O", 0.8713, 0.1901, 0.7966], ["O", 0.8512, 0.8474, 0.6815], ["Si", 0.5302, 0.1511, 0.7243], ["O", 0.2737, 0.4474, 0.8314], ["O", 0.6328, 0.4047, 0.825], ["Si", 0.7166, 0.0723, 0.8103], ["Ga", 0.6061, 0.0442, 0.8751], ["O", 0.8279, 0.6693, 0.6285], ["N", 0.4443, 0.1436, 0.6919], ["O", 0.2423, 0.8268, 0.6972], ["O", 0.044, 0.0437, 0.9641], ["O", 0.9783, 0.0458, 0.8667], ["Ga", 0.1091, 0.324, 0.6737], ["O", 0.0272, 0.1643, 0.9168], ["N", 0.7289, 0.0345, 0.847], ["O", 0.4166, 0.648, 0.7835], ["Si", 0.6732, 0.7362, 0.8976], ["O", 0.1852, 0.359, 0.6285], ["O", 0.6277, 0.7575, 0.7193], ["O", 0.5026, 0.0126, 0.6306], ["O", 0.8709, 0.4413, 0.7859], ["Si", 0.3595, 0.1948, 0.7787], ["O", 0.6528, 0.8391, 0.629], ["O", 0.3433, 0.0615, 0.9177], ["Ga", 0.2439, 0.9997, 0.6937], ["O", 0.2906, 0.2765, 0.9315], ["O", 0.6521, 0.9976, 0.686], ["O", 0.6808, 0.8824, 0.908], ["Si", 0.5525, 0.2317, 0.8265], ["O", 0.3366, 0.6525, 0.6276], ["O", 0.523, 0.9984, 0.7339], ["O", 0.3567, 0.1551, 0.9683], ["O", 0.1502, 0.3236, 0.9675], ["Si", 0.355, 0.2127, 0.9059], ["Ga", 0.7952, 0.1577, 0.7066], ["Ga", 0.6825, 0.3911, 0.8815], ["O", 0.3396, 0.1685, 0.63], ["O", 0.8487, 0.6691, 0.9654], ["Ga", 0.8253, 0.5065, 0.8178], ["O", 0.1254, 0.9349, 0.6622], ["O", 0.3092, 0.674, 0.7291], ["O", 0.8955, 0.0943, 0.7284], ["Ga", 0.4889, 0.176, 0.6521], ["O", 0.1041, 0.8369, 0.8714], ["O", 0.0391, 0.5164, 0.9633], ["Si", 0.1055, 0.9312, 0.7542], ["Si", 0.9691, 0.3673, 0.7932], ["O", 0.8192, 0.1716, 0.963], ["O", 0.4256, 0.8682, 0.8773], ["O", 0.1537, 0.8088, 0.7504], ["O", 0.8396, 0.5297, 0.8609], ["O", 0.7133, 0.2715, 0.7216], ["Si", 0.0873, 0.1879, 0.8835], ["Ga", 0.6329, 0.9598, 0.9403], ["O", 0.1797, 0.7123, 0.9213], ["Si", 0.1202, 0.1942, 0.9457], ["Ga", 0.6718, 0.0011, 0.6466], ["Ga", 0.4222, 0.6966, 0.8638], ["O", 0.8805, 0.9346, 0.818], ["N", 0.8234, 0.173, 0.6311], ["Ga", 0.8429, 0.495, 0.7135], ["O", 0.6215, 0.5828, 0.6779], ["O", 0.6633, 0.1113, 0.9129], ["Ga", 0.9229, 0.7289, 0.8602], ["O", 0.3574, 0.3421, 0.7759], ["N", 0.4954, 0.9991, 0.9619], ["Si", 0.8543, 0.8012, 0.797], ["O", 0.2898, 0.4863, 0.6741], ["O", 0.5442, 0.7329, 0.8351], ["N", 0.1241, 0.0246, 0.7233], ["O", 0.9666, 0.9903, 0.6291], ["Si", 0.1862, 0.7254, 0.7245], ["O", 0.0827, 0.3281, 0.8728], ["O", 0.4734, 0.5014, 0.6278], ["Si", 0.1444, 0.4508, 0.8479], ["Ga", 0.1621, 0.4699, 0.7361], ["Si", 0.3356, 0.5111, 0.6411], ["Ga", 0.2203, 0.775, 0.8846], ["Si", 0.7249, 0.7065, 0.7007], ["O", 0.2011, 0.876, 0.9653], ["Ga", 0.397, 0.4956, 0.9296], ["O", 0.6757, 0.3496, 0.965], ["O", 0.6839, 0.7031, 0.7915], ["O", 0.6333, 0.9218, 0.7924], ["Si", 0.1883, 0.5991, 0.9425], ["Si", 0.9892, 0.9564, 0.6622], ["O", 0.5147, 0.5118, 0.961], ["Ga", 0.848, 0.3491, 0.6491], ["O", 0.6661, 0.844, 0.9646], ["O", 0.3971, 0.1733, 0.8127], ["N", 0.1189, 0.4176, 0.7741], ["O", 0.1521, 0.3119, 0.716], ["Ga", 0.706, 0.5207, 0.6525], ["O", 0.0414, 0.5557, 0.7231], ["O", 0.2042, 0.0474, 0.7782], ["O", 0.2319, 0.4988, 0.9235], ["Ga", 0.7498, 0.2633, 0.9388], ["O", 0.0018, 0.4967, 0.6287], ["O", 0.9337, 0.3075, 0.6828], ["Si", 0.0517, 0.1299, 0.7162]]}, "structure_after_r2scan": {"lattice_angstrom": [[9.228, 5.328, 0.0], [-9.228, 5.328, 0.0], [0.0, 0.0, 46.186]], "sites_fractional": [["Si", 0.9953, 0.4954, 0.5937], ["Si", 0.1632, 0.8318, 0.5874], ["Si", 0.991, 0.9959, 0.5941], ["Si", 0.162, 0.331, 0.5924], ["Si", 0.333, 0.6645, 0.5925], ["Si", 0.3305, 0.1663, 0.5951], ["Si", 0.4945, 0.4975, 0.592], ["Si", 0.6626, 0.8299, 0.5937], ["Si", 0.4988, 0.9987, 0.5939], ["Si", 0.6601, 0.3289, 0.5946], ["Si", 0.8279, 0.66, 0.5939], ["Si", 0.8296, 0.165, 0.5939], ["C", 0.1643, 0.6649, 0.5804], ["C", 0.3313, 0.9991, 0.5805], ["C", 0.1619, 0.1624, 0.5811], ["C", 0.3287, 0.4974, 0.5782], ["C", 0.4965, 0.8321, 0.5798], ["C", 0.4956, 0.3311, 0.5799], ["C", 0.6634, 0.6641, 0.5799], ["C", 0.8289, 0.9973, 0.5796], ["C", 0.662, 0.1646, 0.5796], ["C", 0.8291, 0.4955, 0.5799], ["C", 0.9955, 0.8307, 0.5803], ["C", 0.997, 0.3308, 0.5794], ["Si", 0.1662, 0.6659, 0.5384], ["Si", 0.3338, 0.0004, 0.5386], ["Si", 0.1658, 0.1662, 0.5395], ["Si", 0.3328, 0.4995, 0.5382], ["Si", 0.5, 0.8336, 0.539], ["Si", 0.4994, 0.3331, 0.5392], ["Si", 0.6659, 0.666, 0.5391], ["Si", 0.8324, 0.0, 0.5391], ["Si", 0.6661, 0.1664, 0.5392], ["Si", 0.8315, 0.498, 0.5393], ["Si", 0.9987, 0.8328, 0.5385], ["Si", 0.9988, 0.3322, 0.539], ["C", 0.1667, 0.5, 0.5253], ["C", 0.3333, 0.8333, 0.5253], ["C", 0.1667, 1.0, 0.5253], ["C", 0.3333, 0.3333, 0.5253], ["C", 0.5, 0.6667, 0.5253], ["C", 0.5, 0.1667, 0.5253], ["C", 0.6667, 0.5, 0.5253], ["C", 0.8333, 0.8333, 0.5253], ["C", 0.6667, 1.0, 0.5253], ["C", 0.8333, 0.3333, 0.5253], ["C", 0.0, 0.6667, 0.5253], ["C", 0.0, 0.1667, 0.5253], ["Si", 0.1667, 0.5, 0.4843], ["Si", 0.3333, 0.8333, 0.4843], ["Si", 0.1667, 1.0, 0.4843], ["Si", 0.3333, 0.3333, 0.4843], ["Si", 0.5, 0.6667, 0.4843], ["Si", 0.5, 0.1667, 0.4843], ["Si", 0.6667, 0.5, 0.4843], ["Si", 0.8333, 0.8333, 0.4843], ["Si", 0.6667, 1.0, 0.4843], ["Si", 0.8333, 0.3333, 0.4843], ["Si", 0.0, 0.6667, 0.4843], ["Si", 0.0, 0.1667, 0.4843], ["C", 0.1667, 0.6667, 0.4707], ["C", 0.3333, 0.0, 0.4707], ["C", 0.1667, 0.1667, 0.4707], ["C", 0.3333, 0.5, 0.4707], ["C", 0.5, 0.8333, 0.4707], ["C", 0.5, 0.3333, 0.4707], ["C", 0.6667, 0.6667, 0.4707], ["C", 0.8333, 0.0, 0.4707], ["C", 0.6667, 0.1667, 0.4707], ["C", 0.8333, 0.5, 0.4707], ["C", 0.0, 0.8333, 0.4707], ["C", 0.0, 0.3333, 0.4707], ["Si", 0.1667, 0.6667, 0.4298], ["Si", 0.3333, 0.0, 0.4298], ["Si", 0.1667, 0.1667, 0.4298], ["Si", 0.3333, 0.5, 0.4298], ["Si", 0.5, 0.8333, 0.4298], ["Si", 0.5, 0.3333, 0.4298], ["Si", 0.6667, 0.6667, 0.4298], ["Si", 0.8333, 0.0, 0.4298], ["Si", 0.6667, 0.1667, 0.4298], ["Si", 0.8333, 0.5, 0.4298], ["Si", 0.0, 0.8333, 0.4298], ["Si", 0.0, 0.3333, 0.4298], ["C", 1.0, 0.5, 0.4163], ["C", 0.1667, 0.8333, 0.4163], ["C", 0.0, 0.0, 0.4163], ["C", 0.1667, 0.3333, 0.4163], ["C", 0.3333, 0.6667, 0.4163], ["C", 0.3333, 0.1667, 0.4163], ["C", 0.5, 0.5, 0.4163], ["C", 0.6667, 0.8333, 0.4163], ["C", 0.5, 1.0, 0.4163], ["C", 0.6667, 0.3333, 0.4163], ["C", 0.8333, 0.6667, 0.4163], ["C", 0.8333, 0.1667, 0.4163], ["Si", 1.0, 0.5, 0.3753], ["Si", 0.1667, 0.8333, 0.3753], ["Si", 0.0, 0.0, 0.3753], ["Si", 0.1667, 0.3333, 0.3753], ["Si", 0.3333, 0.6667, 0.3753], ["Si", 0.3333, 0.1667, 0.3753], ["Si", 0.5, 0.5, 0.3753], ["Si", 0.6667, 0.8333, 0.3753], ["Si", 0.5, 1.0, 0.3753], ["Si", 0.6667, 0.3333, 0.3753], ["Si", 0.8333, 0.6667, 0.3753], ["Si", 0.8333, 0.1667, 0.3753], ["C", 0.1667, 0.6667, 0.3616], ["C", 0.3333, 0.0, 0.3616], ["C", 0.1667, 0.1667, 0.3616], ["C", 0.3333, 0.5, 0.3616], ["C", 0.5, 0.8333, 0.3616], ["C", 0.5, 0.3333, 0.3616], ["C", 0.6667, 0.6667, 0.3616], ["C", 0.8333, 0.0, 0.3616], ["C", 0.6667, 0.1667, 0.3616], ["C", 0.8333, 0.5, 0.3616], ["C", 0.0, 0.8333, 0.3616], ["C", 0.0, 0.3333, 0.3616], ["H", 0.1667, 0.6667, 0.3385], ["H", 0.3333, 0.0, 0.3385], ["H", 0.1667, 0.1667, 0.3385], ["H", 0.3333, 0.5, 0.3385], ["H", 0.5, 0.8333, 0.3385], ["H", 0.5, 0.3333, 0.3385], ["H", 0.6667, 0.6667, 0.3385], ["H", 0.8333, 0.0, 0.3385], ["H", 0.6667, 0.1667, 0.3385], ["H", 0.8333, 0.5, 0.3385], ["H", 0.0, 0.8333, 0.3385], ["H", 0.0, 0.3333, 0.3385], ["Si", 0.0043, 0.5025, 0.9991], ["Si", 0.1699, 0.8386, 0.0003], ["Si", 0.003, 0.0034, 0.0007], ["Si", 0.1643, 0.3314, 0.0019], ["Si", 0.3324, 0.671, 0.0003], ["Si", 0.3299, 0.1663, 0.0022], ["Si", 0.4977, 0.5026, 0.9979], ["Si", 0.6651, 0.832, 0.0001], ["Si", 0.4999, 0.0073, 0.9997], ["Si", 0.6682, 0.3363, 0.0016], ["Si", 0.8353, 0.6649, 0.999], ["Si", 0.8276, 0.1619, 0.9986], ["C", 0.1664, 0.67, 0.0137], ["C", 0.3344, 0.0024, 0.015], ["C", 0.1667, 0.1683, 0.0156], ["C", 0.3324, 0.5026, 0.0128], ["C", 0.5, 0.8371, 0.013], ["C", 0.499, 0.3356, 0.0128], ["C", 0.6666, 0.6657, 0.0126], ["C", 0.8329, 0.9995, 0.0129], ["C", 0.6675, 0.1685, 0.0137], ["C", 0.8371, 0.5012, 0.0136], ["C", 0.0006, 0.8344, 0.0128], ["C", 0.9965, 0.3319, 0.0124], ["Si", 0.166, 0.6671, 0.0545], ["Si", 0.3336, 0.9996, 0.0551], ["Si", 0.1662, 0.1665, 0.0555], ["Si", 0.3333, 0.5005, 0.0542], ["Si", 0.4991, 0.8343, 0.0539], ["Si", 0.4998, 0.3341, 0.0543], ["Si", 0.6662, 0.6658, 0.0539], ["Si", 0.8331, 0.9999, 0.0543], ["Si", 0.6665, 0.1663, 0.0545], ["Si", 0.8343, 0.5003, 0.0544], ["Si", 0.9995, 0.8333, 0.0541], ["Si", 0.9979, 0.3324, 0.0541], ["C", 0.1667, 0.5, 0.068], ["C", 0.3333, 0.8333, 0.068], ["C", 0.1667, 1.0, 0.068], ["C", 0.3333, 0.3333, 0.068], ["C", 0.5, 0.6667, 0.068], ["C", 0.5, 0.1667, 0.068], ["C", 0.6667, 0.5, 0.068], ["C", 0.8333, 0.8333, 0.068], ["C", 0.6667, 1.0, 0.068], ["C", 0.8333, 0.3333, 0.068], ["C", 0.0, 0.6667, 0.068], ["C", 0.0, 0.1667, 0.068], ["Si", 0.1667, 0.5, 0.109], ["Si", 0.3333, 0.8333, 0.109], ["Si", 0.1667, 1.0, 0.109], ["Si", 0.3333, 0.3333, 0.109], ["Si", 0.5, 0.6667, 0.109], ["Si", 0.5, 0.1667, 0.109], ["Si", 0.6667, 0.5, 0.109], ["Si", 0.8333, 0.8333, 0.109], ["Si", 0.6667, 1.0, 0.109], ["Si", 0.8333, 0.3333, 0.109], ["Si", 0.0, 0.6667, 0.109], ["Si", 0.0, 0.1667, 0.109], ["C", 0.1667, 0.6667, 0.1227], ["C", 0.3333, 0.0, 0.1227], ["C", 0.1667, 0.1667, 0.1227], ["C", 0.3333, 0.5, 0.1227], ["C", 0.5, 0.8333, 0.1227], ["C", 0.5, 0.3333, 0.1227], ["C", 0.6667, 0.6667, 0.1227], ["C", 0.8333, 0.0, 0.1227], ["C", 0.6667, 0.1667, 0.1227], ["C", 0.8333, 0.5, 0.1227], ["C", 0.0, 0.8333, 0.1227], ["C", 0.0, 0.3333, 0.1227], ["Si", 0.1667, 0.6667, 0.1636], ["Si", 0.3333, 0.0, 0.1636], ["Si", 0.1667, 0.1667, 0.1636], ["Si", 0.3333, 0.5, 0.1636], ["Si", 0.5, 0.8333, 0.1636], ["Si", 0.5, 0.3333, 0.1636], ["Si", 0.6667, 0.6667, 0.1636], ["Si", 0.8333, 0.0, 0.1636], ["Si", 0.6667, 0.1667, 0.1636], ["Si", 0.8333, 0.5, 0.1636], ["Si", 0.0, 0.8333, 0.1636], ["Si", 0.0, 0.3333, 0.1636], ["C", 1.0, 0.5, 0.1771], ["C", 0.1667, 0.8333, 0.1771], ["C", 0.0, 0.0, 0.1771], ["C", 0.1667, 0.3333, 0.1771], ["C", 0.3333, 0.6667, 0.1771], ["C", 0.3333, 0.1667, 0.1771], ["C", 0.5, 0.5, 0.1771], ["C", 0.6667, 0.8333, 0.1771], ["C", 0.5, 1.0, 0.1771], ["C", 0.6667, 0.3333, 0.1771], ["C", 0.8333, 0.6667, 0.1771], ["C", 0.8333, 0.1667, 0.1771], ["Si", 1.0, 0.5, 0.2181], ["Si", 0.1667, 0.8333, 0.2181], ["Si", 0.0, 0.0, 0.2181], ["Si", 0.1667, 0.3333, 0.2181], ["Si", 0.3333, 0.6667, 0.2181], ["Si", 0.3333, 0.1667, 0.2181], ["Si", 0.5, 0.5, 0.2181], ["Si", 0.6667, 0.8333, 0.2181], ["Si", 0.5, 1.0, 0.2181], ["Si", 0.6667, 0.3333, 0.2181], ["Si", 0.8333, 0.6667, 0.2181], ["Si", 0.8333, 0.1667, 0.2181], ["C", 0.1667, 0.6667, 0.2317], ["C", 0.3333, 0.0, 0.2317], ["C", 0.1667, 0.1667, 0.2317], ["C", 0.3333, 0.5, 0.2317], ["C", 0.5, 0.8333, 0.2317], ["C", 0.5, 0.3333, 0.2317], ["C", 0.6667, 0.6667, 0.2317], ["C", 0.8333, 0.0, 0.2317], ["C", 0.6667, 0.1667, 0.2317], ["C", 0.8333, 0.5, 0.2317], ["C", 0.0, 0.8333, 0.2317], ["C", 0.0, 0.3333, 0.2317], ["H", 0.1667, 0.6667, 0.2549], ["H", 0.3333, 0.0, 0.2549], ["H", 0.1667, 0.1667, 0.2549], ["H", 0.3333, 0.5, 0.2549], ["H", 0.5, 0.8333, 0.2549], ["H", 0.5, 0.3333, 0.2549], ["H", 0.6667, 0.6667, 0.2549], ["H", 0.8333, 0.0, 0.2549], ["H", 0.6667, 0.1667, 0.2549], ["H", 0.8333, 0.5, 0.2549], ["H", 0.0, 0.8333, 0.2549], ["H", 0.0, 0.3333, 0.2549], ["Ga", 0.782, 0.499, 0.9403], ["Ga", 0.5599, 0.8466, 0.7148], ["O", 0.8275, 0.458, 0.675], ["O", 0.8091, 0.6185, 0.7212], ["O", 0.758, 0.3393, 0.9162], ["O", 0.8985, 0.645, 0.8156], ["O", 0.2041, 0.5592, 0.8647], ["O", 0.5049, 0.3157, 0.8916], ["O", 0.5695, 0.1403, 0.8613], ["O", 0.7665, 0.7229, 0.8649], ["Si", 0.554, 0.6899, 0.7997], ["Si", 0.3302, 0.0131, 0.9516], ["O", 0.0493, 0.1001, 0.6785], ["O", 0.7345, 0.5768, 0.9098], ["O", 0.9359, 0.8113, 0.7676], ["O", 0.4577, 0.1552, 0.7519], ["O", 0.4967, 0.5874, 0.8958], ["O", 0.3156, 0.6709, 0.9649], ["N", 0.6542, 0.3254, 0.6324], ["Si", 0.8219, 0.8919, 0.8506], ["O", 0.2262, 0.1603, 0.8768], ["Ga", 0.2837, 0.4027, 0.7931], ["O", 0.9994, 0.3848, 0.826], ["O", 0.6182, 0.0901, 0.8092], ["O", 0.871, 0.1303, 0.7987], ["O", 0.8564, 0.8268, 0.6806], ["Si", 0.5271, 0.1227, 0.7231], ["O", 0.2581, 0.4001, 0.8333], ["O", 0.6326, 0.3439, 0.8255], ["Si", 0.7123, 0.0111, 0.8108], ["Ga", 0.5929, 0.984, 0.8739], ["O", 0.8293, 0.6596, 0.6285], ["N", 0.4389, 0.1109, 0.691], ["O", 0.2242, 0.783, 0.6971], ["O", 0.0275, 0.0274, 0.9655], ["O", 0.962, 0.9854, 0.8701], ["Ga", 0.1214, 0.3071, 0.675], ["O", 0.0331, 0.131, 0.9182], ["N", 0.7187, 0.9693, 0.8472], ["O", 0.4052, 0.5928, 0.7839], ["Si", 0.68, 0.6795, 0.8973], ["O", 0.1846, 0.3521, 0.6283], ["O", 0.64, 0.7398, 0.7194], ["O", 0.5032, 0.0043, 0.6301], ["O", 0.8536, 0.3694, 0.7836], ["Si", 0.3568, 0.1509, 0.7794], ["O", 0.6526, 0.8312, 0.6286], ["O", 0.3301, 0.0503, 0.917], ["Ga", 0.2382, 0.9606, 0.693], ["O", 0.2949, 0.2746, 0.926], ["O", 0.6687, 0.9886, 0.6848], ["O", 0.7295, 0.8388, 0.9082], ["Si", 0.548, 0.1701, 0.8261], ["O", 0.3341, 0.6444, 0.6278], ["O", 0.5239, 0.9717, 0.7328], ["O", 0.3037, 0.1416, 0.9666], ["O", 0.1592, 0.3089, 0.9665], ["Si", 0.3484, 0.1965, 0.9008], ["Ga", 0.8089, 0.1505, 0.7055], ["Ga", 0.6787, 0.3388, 0.8799], ["O", 0.3388, 0.1612, 0.6298], ["O", 0.8452, 0.6543, 0.9642], ["Ga", 0.8241, 0.4436, 0.8165], ["O", 0.1288, 0.9145, 0.66], ["O", 0.2941, 0.6315, 0.7312], ["O", 0.8977, 0.0738, 0.7274], ["Ga", 0.4862, 0.1632, 0.6514], ["O", 0.102, 0.7896, 0.8656], ["O", 0.0281, 0.5116, 0.9629], ["Si", 0.0977, 0.8958, 0.7538], ["Si", 0.9585, 0.3053, 0.7923], ["O", 0.8023, 0.1398, 0.9623], ["O", 0.4151, 0.8101, 0.8751], ["O", 0.1512, 0.7775, 0.7509], ["O", 0.8422, 0.4743, 0.8605], ["O", 0.7104, 0.247, 0.7203], ["Si", 0.0671, 0.1397, 0.8836], ["Ga", 0.7108, 0.9484, 0.9365], ["O", 0.1564, 0.6913, 0.9195], ["Si", 0.136, 0.1745, 0.9466], ["Ga", 0.6746, 0.9946, 0.645], ["Ga", 0.4066, 0.6338, 0.8628], ["O", 0.8785, 0.8738, 0.8194], ["N", 0.8261, 0.1663, 0.6306], ["Ga", 0.8404, 0.4687, 0.7138], ["O", 0.6255, 0.5631, 0.678], ["O", 0.6453, 0.0394, 0.9123], ["Ga", 0.9192, 0.6708, 0.8572], ["O", 0.3689, 0.3049, 0.7806], ["N", 0.4924, 0.0367, 0.9625], ["Si", 0.8476, 0.7453, 0.7964], ["O", 0.2961, 0.474, 0.6742], ["O", 0.5335, 0.6713, 0.8349], ["N", 0.1155, 0.9877, 0.7225], ["O", 0.9674, 0.9789, 0.6287], ["Si", 0.1777, 0.6869, 0.7254], ["O", 0.0446, 0.2689, 0.8716], ["O", 0.4728, 0.4958, 0.6275], ["Si", 0.1232, 0.3995, 0.8485], ["Ga", 0.1608, 0.4379, 0.7381], ["Si", 0.3343, 0.5027, 0.6408], ["Ga", 0.2134, 0.7304, 0.8825], ["Si", 0.7338, 0.6864, 0.7002], ["O", 0.1958, 0.8642, 0.9648], ["Ga", 0.388, 0.4855, 0.9307], ["O", 0.6796, 0.3417, 0.9659], ["O", 0.6768, 0.6465, 0.791], ["O", 0.6305, 0.8636, 0.792], ["Si", 0.1787, 0.591, 0.9423], ["Si", 0.9931, 0.9378, 0.661], ["O", 0.4929, 0.5016, 0.9624], ["Ga", 0.8577, 0.3406, 0.6488], ["O", 0.658, 0.8237, 0.9651], ["O", 0.3935, 0.1103, 0.8118], ["N", 0.1101, 0.3571, 0.7741], ["O", 0.1577, 0.2848, 0.7161], ["Ga", 0.7122, 0.5064, 0.6519], ["O", 0.0295, 0.5179, 0.7253], ["O", 0.1936, 0.016, 0.7775], ["O", 0.2274, 0.4946, 0.9233], ["Ga", 0.6662, 0.1819, 0.9426], ["O", 0.0013, 0.4919, 0.6282], ["O", 0.9461, 0.2953, 0.682], ["Si", 0.0533, 0.1022, 0.7158]]}, "definitions": "The barrier for holes is the channel's valence edge less the insulator's, and that for electrons is the insulator's conduction edge less the channel's. By our own rule, the glass's valence edge passes over one filled level for every 20 anions, which in oxides usually puts it 0.2 to 0.7 eV under the highest, and with nitrogen can put it further. Its conduction edge passes over up to as many empty levels that are spread over fewer than ten atoms.", "run_times": ["r²SCAN and HSE06 on the channel's crystal (8 atoms): 8 s on 16 vCPUs (Intel Xeon).", "melt, quench and vibrations of the glass with PET-MAD, 6 runs (123 atoms): 1,172 to 3,433 s each on 4 vCPUs (AMD EPYC, Intel Xeon).", "r²SCAN relaxation of the glass in the DFT code, 6 runs (123 atoms): 211 to 495 s each on 16 vCPUs (AMD EPYC, Intel Xeon).", "levels of the glass in the DFT code, once with HSE06 and twice with dielectric-dependent PBE0, 6 runs (123 atoms): 395 to 811 s each on 16 vCPUs (AMD EPYC, Intel Xeon).", "melt and quench of the insulator on the channel with PET-MAD, 10 runs (292 atoms): 1,325 to 2,921 s each on 16 vCPUs (AMD EPYC).", "r²SCAN relaxation of the stack in the DFT code, 10 runs (388 atoms): 218 to 631 s each on 16 vCPUs (Intel Xeon)."]}